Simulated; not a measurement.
{"formula": "C12H16Cl2MnN2O3", "space_group": "P-1", "property": "relaxed structure and formation energy", "method": {"name": "r²SCAN+rVV10", "program": "dft", "known_error": "On molecular and organic crystals with hydrogen in our tests, none with a Hubbard U, it put 14 formation energies 0.1 eV per atom below their measured enthalpies, and made volumes 5% too small, on average. Its competing phases and elements may have used any of our builds. Put on one zero, their energies agreed within 0.13 meV per atom in nine of ten, but about one magnetic run in fifty ended in another state."}, "notes": ["The hull is built from a list of measured and predicted phases of these elements, in the same method. Most of those were relaxed by a learned potential and then loosely by DFT, which in a few left the potential's cell as it was.", "In our tests the cohesive energies of 22 transition metals missed by 0.4 eV per atom on average, and a compound carries its elements' errors in proportion.", "The formation energy leaves out zero-point energy, which matters with so much hydrogen.", "The cohesive energy is relative to free atoms, and not to free molecules.", "An organic compound can lie far above the hull and still keep, since its bonds change only over high barriers.", "The groups are judged by their atoms' distances, and leave out bonds to metals.", "A label such as N1 counts that element's sites, in the structure's order.", "Our list of phases has no other structure of this formula, so none was compared.", "Without a U, the gap in r²SCAN+rVV10 of a compound with moments on an open d shell can be several times too narrow.", "r²SCAN+rVV10 can choose the wrong magnetic order, or give one to a crystal that really has none."], "caution": "Some of these results are doubtful; see the notes after them.", "structure": {"cell": {"a": 7.825, "b": 9.594, "c": 11.196, "alpha": 71.73, "beta": 70.31, "gamma": 75.56}, "sites": [["N", "2i", 0.0073, 0.0025, 0.2664], ["N", "2i", 0.2218, 0.6786, 0.0358], ["H", "2i", 0.0696, 0.3209, 0.6428], ["H", "2i", 0.0979, 0.4458, 0.3086], ["H", "2i", 0.0996, 0.4692, 0.7472], ["H", "2i", 0.1094, 0.7294, 0.5126], ["H", "2i", 0.1392, 0.33, 0.1094], ["H", "2i", 0.2164, 0.1823, 0.3771], ["H", "2i", 0.2703, 0.9964, 0.6884], ["H", "2i", 0.3598, 0.8194, 0.5464], ["H", "2i", 0.3471, 0.3448, 0.8829], ["H", "2i", 0.3808, 0.7924, 0.8624], ["H", "2i", 0.3757, 0.7795, 0.2414], ["H", "2i", 0.3795, 0.5585, 0.402], ["H", "2i", 0.3855, 0.0833, 0.1239], ["H", "2i", 0.427, 0.9742, 0.2741], ["H", "2i", 0.4739, 0.5818, 0.7561], ["H", "2i", 0.4784, 0.3498, 0.5993], ["Mn", "2i", 0.1, 0.8727, 0.118], ["C", "2i", 0.0406, 0.5435, 0.2431], ["C", "2i", 0.0765, 0.8042, 0.5753], ["C", "2i", 0.1048, 0.1471, 0.3628], ["C", "2i", 0.1418, 0.0504, 0.284], ["C", "2i", 0.1573, 0.5514, 0.1048], ["C", "2i", 0.1679, 0.9517, 0.6722], ["C", "2i", 0.1977, 0.4299, 0.0517], ["C", "2i", 0.2162, 0.8547, 0.5929], ["C", "2i", 0.3126, 0.4387, 0.9255], ["C", "2i", 0.3327, 0.6867, 0.9134], ["C", "2i", 0.3363, 0.9964, 0.2119], ["C", "2i", 0.383, 0.5698, 0.8549], ["O", "2i", 0.0374, 0.6735, 0.279], ["O", "2i", 0.3484, 0.8682, 0.1707], ["O", "2i", 0.4323, 0.6499, 0.3573], ["Cl", "2i", 0.2022, 0.0819, 0.9253], ["Cl", "2i", 0.3005, 0.341, 0.4936]], "relaxed_in": "r²SCAN+rVV10", "before_relaxation": {"source": "a measured one from the Crystallography Open Database", "space_group": "P-1", "cell": {"a": 7.897, "b": 9.766, "c": 11.418, "alpha": 73.57, "beta": 70.96, "gamma": 77.27}, "sites": [["N", "2i", 0.0037, 0.0042, 0.2675], ["N", "2i", 0.204, 0.677, 0.0412], ["H", "2i", 0.081, 0.323, 0.6578], ["H", "2i", 0.0862, 0.4712, 0.3017], ["H", "2i", 0.0863, 0.4796, 0.7479], ["H", "2i", 0.0893, 0.741, 0.5268], ["H", "2i", 0.1548, 0.3436, 0.108], ["H", "2i", 0.2049, 0.1684, 0.3792], ["H", "2i", 0.2612, 0.9755, 0.6876], ["H", "2i", 0.3259, 0.8143, 0.5608], ["H", "2i", 0.3424, 0.3558, 0.9036], ["H", "2i", 0.3544, 0.7694, 0.8741], ["H", "2i", 0.357, 0.7864, 0.238], ["H", "2i", 0.376, 0.573, 0.396], ["H", "2i", 0.3804, 0.059, 0.1497], ["H", "2i", 0.4033, 0.9627, 0.2807], ["H", "2i", 0.4451, 0.5721, 0.7861], ["H", "2i", 0.488, 0.347, 0.615], ["Mn", "2i", 0.0872, 0.8698, 0.1239], ["C", "2i", 0.0302, 0.5452, 0.2434], ["C", "2i", 0.0661, 0.8058, 0.5781], ["C", "2i", 0.1084, 0.141, 0.3658], ["C", "2i", 0.1396, 0.0459, 0.2888], ["C", "2i", 0.1479, 0.5515, 0.1094], ["C", "2i", 0.1663, 0.9448, 0.6751], ["C", "2i", 0.1972, 0.4296, 0.0593], ["C", "2i", 0.2064, 0.849, 0.5982], ["C", "2i", 0.3083, 0.4367, 0.9381], ["C", "2i", 0.3139, 0.6825, 0.922], ["C", "2i", 0.3289, 0.9861, 0.223], ["C", "2i", 0.3684, 0.5648, 0.8684], ["O", "2i", 0.0057, 0.6799, 0.274], ["O", "2i", 0.3312, 0.8604, 0.1827], ["O", "2i", 0.4318, 0.645, 0.3541], ["Cl", "2i", 0.2049, 0.0675, 0.9343], ["Cl", "2i", 0.3104, 0.3387, 0.4912]]}}, "values": {"formation_energy_eV_per_atom": -0.379, "energy_above_hull_meV_per_atom": 185, "cohesive_energy_eV_per_atom": 4.66, "band_gap_eV": 2.22, "gap_is_direct": true, "least_direct_gap_eV": 2.22, "density_g_per_cm3": 1.62, "volume_Å3_per_atom": 10.3, "magnetic_order": "antiferromagnetic", "kind_of_order_is_decided_in_this_method": true, "net_moment_μB_per_formula_unit": 0.0, "covalent_groups_of_non_metals_per_formula_unit": {"C6H7NO": 2, "H2O": 1}, "dimensions_of_bonding": 0, "is_polar": false, "nearest_neighbours_Å": {"H–O": 0.98, "H–C": 1.08, "N–C": 1.34, "H–Cl": 2.01, "N–Mn": 2.2, "Mn–Cl": 2.48}, "neighbours": {"N1 and N2": "2 C at 1.34 Å (119° apart) and 1 Mn at 2.20 to 2.21 Å", "H1, H12 and H16": "1 O at 0.98 to 0.99 Å, facing 1 Cl at 2.01 to 2.16 Å (O–H···Cl 169 to 176°)", "H2, H3, H4, H5, H6, H7, H8, H9, H10, H13, H14 and H15": "1 C at 1.08 to 1.10 Å", "H11": "1 O at 1.00 Å, facing 1 O at 1.59 Å (O–H···O 173°)", "Mn": "2 N at 2.20 and 2.21 Å, 2 O at 2.20 Å and 2 Cl at 2.48 and 2.50 Å [MnN₂O₂Cl₂ octahedron, angles 73 to 102°]", "C1 and C11": "2 H at 1.10 Å (108° apart), 1 O at 1.42 Å and 1 C at 1.50 to 1.51 Å (O–C–C 110 to 112°)", "C2, C3, C7, C8, C9 and C12": "1 H at 1.08 to 1.09 Å and 2 C at 1.38 to 1.39 Å (C–C–C 118 to 119°)", "C4 and C5": "1 N at 1.34 Å and 2 C at 1.39 to 1.51 Å", "C6 and C10": "1 H at 1.08 Å, 1 N at 1.34 Å and 1 C at 1.38 Å (N–C–C 123°)", "O1 and O2": "1 H at 0.99 to 1.00 Å, 1 C at 1.42 Å and 1 Mn at 2.20 Å (C–O–Mn 111 to 117°)", "O3": "2 H at 0.98 Å (107° apart)", "Cl1": "2 Mn at 2.48 and 2.50 Å (89° apart)", "Cl2": "1 H at 2.01 Å"}, "shortest_distances_of_other_pairs_Å": {"Mn–Mn": 3.5}, "lowest_mixture_of_other_formulas": [{"formula": "NH4Cl", "space_group": "P-43m", "share_of_atoms": 0.333, "formation_energy_eV_per_atom": -0.706, "structure_is_from": "the Materials Project"}, {"formula": "C", "share_of_atoms": 0.299}, {"formula": "CH4", "space_group": "I-43m", "share_of_atoms": 0.174, "formation_energy_eV_per_atom": -0.258, "structure_is_from": "the Materials Project"}, {"formula": "MnO(OH)", "space_group": "P2_1/c", "share_of_atoms": 0.111, "formation_energy_eV_per_atom": -1.754, "structure_is_from": "the Materials Project"}, {"formula": "H2O", "space_group": "R-3", "share_of_atoms": 0.083, "formation_energy_eV_per_atom": -1.067, "structure_is_from": "the Materials Project"}], "energy_above_that_mixture_meV_per_atom": 185}, "measured": ["Measured at an unlisted temperature: a = 7.897 Å, b = 9.766 Å, c = 11.418 Å, α = 73.57°, β = 70.96° and γ = 77.27° (Zienkiewicz et al., Dalton transactions, 2014; COD 7031006). The relaxed volume is 6.2% smaller. In the measured cell, the relaxed fractional coordinates put every atom but H within 0.27 Å of its measured place, and every H within 0.35 Å. A measured place of H is often rough, above all where it was found with X-rays, which hardly see H and put it too near the atom that it is bonded to."], "notes_on_the_results": {"notes": ["DFT reaches this structure both by itself and after a learned potential has taken the relaxation's first steps. No distortion of lower symmetry was looked for, except any that an order of spins or orbitals brings, so the crystal may be unstable against one.", "Some of its opposed spins lie within one molecule or ion, so they may only be paired there, with no long-range order.", "Its volume ends 6% smaller than in the measured structure from which it began. The calculation leaves out thermal and zero-point expansion.", "Through its 2 N, 2 O and 2 Cl, Mn shares an edge with 1 Mn. That count leaves out C.", "The strongest bonds, judged by their lengths, form separate Mn₂C₂₄O₄N₄H₂₈Cl₂ and H₂O groups and single Cl atoms, and the shortest contact between those is H–O at 1.59 Å. Between atoms other than H it is O–O at 2.58 Å.", "The formation energy is relative to N₂ molecules, H₂ molecules, antiferromagnetic δ-Mn (lower in r²SCAN+rVV10 than its usual form), graphite, O₂ molecules and Cl₂ molecules.", "The band gap is direct, at the zone-boundary point k = (0.5, 0, 0). The valence bands are as high at the zone-boundary point k = (0.5, 0, 0.5), to within 0.01 eV. Here k is in the reciprocal axes of the conventional cell."]}, "run_times": {"relaxation_and_ground_state": ["The learned potential PET-OMat, first guess at the structure, which DFT may not use (72 atoms): 50 s on 4 vCPUs (AMD EPYC).", "r²SCAN+rVV10 single point, 23 runs (spin-polarised): from 10 s (72 atoms, 12 k-points, light settings) to 58 s (72 atoms, 12 k-points) on 16 vCPUs, summing to 8.2 min.", "r²SCAN+rVV10 relaxation, 4 runs (72 atoms, spin-polarised): from 74 s (60 k-points, 2 steps) to 2.6 min (60 k-points, 7 steps) on 16 vCPUs, summing to 7.2 min.", "r²SCAN+rVV10 single point with band energies, 2 runs (72 atoms, 60 k-points, spin-polarised): 3.3 min (bands at 96 k-points) and 4.9 min (bands at 52 k-points) on 16 vCPUs.", "Together these used 6.4 vCPU-hours."]}}